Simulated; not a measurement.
{"series": "Binding of L, with a charge of −2, to give Hg(II) with 2 × L, at a net charge of −2", "what_changes": "the ligand L", "about": "These values are gathered from the members' own records, and the series may have further members that aren't given here. A pair of members is compared in the methods that have both. The methods disagree on it if two put it in opposite orders, each by more than any stated margin, and it's otherwise too close to tell if one is within that margin. Signs are counted likewise. A percentage is null where the mean size is within the margin. Agreement between methods doesn't show that they're right.", "quantities": [{"quantity": "log₁₀ K of binding, with 12 outer waters", "methods_and_checks": ["Single points in def2-TZVPD and SMD water, with any CCSD(T) in a local approximation (DLPNO) and near its basis limit, on B3LYP-D4's structures and vibrations of the lowest forms that a learned potential proposed, at 25 °C. Any CCSD(T) has ωB97M-V's outer waters. All methods share their arrangements, which scatter by about 6 kJ/mol a solute, so small differences between members may be chance. Against 553 binding constants that were measured, or follow from measured constants, ωB97M-V's values with 12 outer waters were 2.5 powers of ten off on average (50% of their mean size), with a mean error of +1.8. The other methods' average misses were: PBE0-D3(BJ) 3.3, r²SCAN-D4 2.9, CCSD(T) 2.5 (on 131). Between like-charged cases that differ only in the ion or the ligand, the 2741 changes were off by 67% of their measured mean size, and 92% of the 1754 of a power of ten or more had the right sign. Within one oxidation state, the 2708 changes were off by 67% of their measured mean size, and 92% of the 1736 of a power of ten or more had the right sign. The check of ωB97M-V, whose marks were 2 powers of ten, 50% and 85%, was missed."], "members": [{"member": "malonate, as C₃H₂O₄²⁻", "note": "[Hg(C₃H₃O₄)(OH)(H₂O)₂] + C₃H₂O₄²⁻ ⇌ [Hg(C₃H₂O₄)₂(H₂O)₂]²⁻ + H₂O.", "ωB97M-V": 2.6, "PBE0-D3(BJ)": 0.8, "r²SCAN-D4": 0.7}, {"member": "oxalate, as C₂O₄²⁻", "note": "[Hg(C₂O₄)(H₂O)₃] + C₂O₄²⁻ ⇌ [Hg(C₂O₄)₂(H₂O)₃]²⁻.", "ωB97M-V": 2.4, "PBE0-D3(BJ)": 2.1, "r²SCAN-D4": 2.2}, {"member": "sulfate, as SO₄²⁻", "note": "[Hg(SO₄)(H₂O)₅] + SO₄²⁻ ⇌ [Hg(SO₄)₂(H₂O)₄]²⁻ + H₂O.", "ωB97M-V": -0.5, "PBE0-D3(BJ)": 1.6, "r²SCAN-D4": -0.3}], "agreement": {"margin": 0.5, "all methods": {"on_each_member's_sign": {"agree": 2, "disagree": 0, "too_close_to_tell": 1}, "on_each_pair's_order": {"agree": 0, "disagree": 1, "too_close_to_tell": 2}}, "PBE0-D3(BJ) against ωB97M-V": {"on_each_member's_sign": {"agree": 2, "disagree": 0, "too_close_to_tell": 1}, "on_each_pair's_order": {"agree": 0, "disagree": 1, "too_close_to_tell": 2}, "mean_difference": 0.0, "mean_absolute_difference_as_percent_of_the_mean_size": 76.4, "mean_absolute_difference_in_changes_between_members_as_percent_of_their_mean_size": 125.8}, "r²SCAN-D4 against ωB97M-V": {"on_each_member's_sign": {"agree": 2, "disagree": 0, "too_close_to_tell": 1}, "on_each_pair's_order": {"agree": 2, "disagree": 0, "too_close_to_tell": 1}, "mean_difference": -0.633, "mean_absolute_difference_as_percent_of_the_mean_size": 41.8, "mean_absolute_difference_in_changes_between_members_as_percent_of_their_mean_size": 67.7}}}, {"quantity": "log₁₀ K of binding, with no outer waters", "methods_and_checks": ["Single points in def2-TZVPD and SMD water, with any CCSD(T) in a local approximation (DLPNO) and near its basis limit, on B3LYP-D4's structures and vibrations of the lowest forms that a learned potential proposed, at 25 °C. Each species' form was chosen by ωB97M-V, allowing for outer waters, and so needn't be its lowest without them, or in another method. Against 553 binding constants that were measured, or follow from measured constants, ωB97M-V's values with no outer waters were 9.3 powers of ten off on average (185% of their mean size), with a mean error of +9.3. The other methods' average misses were: PBE0-D3(BJ) 10.0, r²SCAN-D4 10.1, LC-ωPBE-D3(BJ) 10.4, CCSD(T) 9.1 (on 188). Between like-charged cases that differ only in the ion or the ligand, the 2741 changes were off by 121% of their measured mean size, and 93% of the 1754 of a power of ten or more had the right sign. Within one oxidation state, the 2708 changes were off by 120% of their measured mean size, and 93% of the 1736 of a power of ten or more had the right sign. The check of ωB97M-V, whose marks were 2 powers of ten, 50% and 85%, was missed."], "members": [{"member": "malonate, as C₃H₂O₄²⁻", "note": "[Hg(C₃H₃O₄)(OH)(H₂O)₂] + C₃H₂O₄²⁻ ⇌ [Hg(C₃H₂O₄)₂(H₂O)]²⁻ + 2 H₂O.", "ωB97M-V": 8.1, "PBE0-D3(BJ)": 7.7, "r²SCAN-D4": 8.4, "LC-ωPBE-D3(BJ)": 8.2, "CCSD(T)": 7.2}, {"member": "oxalate, as C₂O₄²⁻", "note": "[Hg(C₂O₄)(H₂O)₃] + C₂O₄²⁻ ⇌ [Hg(C₂O₄)₂(H₂O)₂]²⁻ + H₂O.", "ωB97M-V": 8.5, "PBE0-D3(BJ)": 9.3, "r²SCAN-D4": 10.6, "LC-ωPBE-D3(BJ)": 8.4, "CCSD(T)": 10.0}, {"member": "sulfate, as SO₄²⁻", "note": "[Hg(SO₄)(H₂O)₅] + SO₄²⁻ ⇌ [Hg(SO₄)₂(H₂O)₄]²⁻ + H₂O.", "ωB97M-V": 7.3, "PBE0-D3(BJ)": 8.2, "r²SCAN-D4": 8.9, "LC-ωPBE-D3(BJ)": 7.2}], "agreement": {"margin": 0.5, "all methods": {"on_each_member's_sign": {"agree": 3, "disagree": 0}, "on_each_pair's_order": {"agree": 1, "disagree": 0, "too_close_to_tell": 2}}, "PBE0-D3(BJ) against ωB97M-V": {"on_each_member's_sign": {"agree": 3, "disagree": 0}, "on_each_pair's_order": {"agree": 1, "disagree": 0, "too_close_to_tell": 2}, "mean_difference": 0.433, "mean_absolute_difference_as_percent_of_the_mean_size": 8.8, "mean_absolute_difference_in_changes_between_members_as_percent_of_their_mean_size": 108.3}, "r²SCAN-D4 against ωB97M-V": {"on_each_member's_sign": {"agree": 3, "disagree": 0}, "on_each_pair's_order": {"agree": 1, "disagree": 0, "too_close_to_tell": 2}, "mean_difference": 1.33, "mean_absolute_difference_as_percent_of_the_mean_size": 16.7, "mean_absolute_difference_in_changes_between_members_as_percent_of_their_mean_size": 150.0}, "LC-ωPBE-D3(BJ) against ωB97M-V": {"on_each_member's_sign": {"agree": 3, "disagree": 0}, "on_each_pair's_order": {"agree": 2, "disagree": 0, "too_close_to_tell": 1}, "mean_difference": -0.0333, "mean_absolute_difference_as_percent_of_the_mean_size": 1.3, "mean_absolute_difference_in_changes_between_members_as_percent_of_their_mean_size": 16.7}, "CCSD(T) against ωB97M-V": {"on_each_member's_sign": {"agree": 2, "disagree": 0}, "on_each_pair's_order": {"agree": 0, "disagree": 0, "too_close_to_tell": 1}, "mean_difference": 0.3, "mean_absolute_difference_as_percent_of_the_mean_size": 14.5, "mean_absolute_difference_in_changes_between_members_as_percent_of_their_mean_size": null}}}, {"quantity": "the product's shortest bond from the centre to that ligand, in Å", "methods_and_checks": ["B3LYP-D4 in C-PCM water, with no outer waters. Each species' form was chosen by ωB97M-V, allowing for outer waters, and so needn't be its lowest without them, or in another method."], "members": [{"member": "malonate, as C₃H₂O₄²⁻", "note": "In [Hg(C₃H₂O₄)₂(H₂O)]²⁻.", "B3LYP-D4": 2.11}, {"member": "oxalate, as C₂O₄²⁻", "note": "In [Hg(C₂O₄)₂(H₂O)₂]²⁻.", "B3LYP-D4": 2.149}, {"member": "sulfate, as SO₄²⁻", "note": "In [Hg(SO₄)₂(H₂O)₄]²⁻.", "B3LYP-D4": 2.323}]}]}